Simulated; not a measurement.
{"formula": "MgCo3Ru3P4", "space_group": "P-6m2", "property": "magnetic ground state among collinear orders", "method": {"name": "r²SCAN", "program": "dft", "known_error": "On metals of V to Ni other than oxides and halides in our tests, it told rightly whether a magnet has a net moment or is an antiferromagnet in 82 of 96, made strong magnets' net moments 14% too large on average, and gave moments to 13 of 22 that have no magnetic order. Its competing phases and elements may have used any of our builds. Put on one zero, their energies agreed within 0.13 meV per atom in nine of ten, but about one magnetic run in fifty ended in another state."}, "notes": ["The moments are spins alone, and a site's is that within a sphere whose radius is about 0.4 of its atom's shortest bond.", "r²SCAN puts the magnetic metals Cr, Fe and Co too low in energy beside many of their compounds, so one that has been made can seem unstable, most of all where that element is among its competing phases.", "Plain r²SCAN's moments in the antiferromagnetic metals that we tested were about right where the measured ones are large, but 1 to 2 μB too high where those are about 2 μB or less. Plain r²SCAN also gives moments, small or large, to many metals that have no magnetic order."], "caution": "Some of these results are doubtful; see the notes after them.", "structure": {"cell": {"a": 6.953, "c": 3.264}, "sites": [["Mg", "1a", 0, 0, 0], ["Co", "3j", 0.5436, 0.4564, 0], ["Ru", "3k", 0.195, 0.805, 0.5], ["P", "1c", "1/3", "2/3", 0], ["P", "3k", 0.8095, 0.1905, 0.5]], "relaxed_in": "r²SCAN", "starting_structure": "a calculated one from the Open Quantum Materials Database"}, "values": {"magnetic_order": "antiferromagnetic", "kind_of_order_is_decided_in_this_method": true, "net_moment_μB_per_formula_unit": 0.0, "site_moments_μB": {"Co": [0.63, -0.63]}, "list_of_orders": [{"order": "the ground state's order (spins opposed in all of the Co–Co pairs at 3.27 Å and none at 4.40 Å)", "energy_meV_per_magnetic_atom": -7.5}, {"order": "spins opposed in all of the Co–Co pairs at 3.27 Å and 2/3 at 4.40 Å", "energy_meV_per_magnetic_atom": -3.0}, {"order": "spins opposed in none of the Co–Co pairs at 3.27 Å and 2/3 at 4.40 Å", "energy_meV_per_magnetic_atom": -1.0}, {"order": "parallel spins", "energy_meV_per_magnetic_atom": 0}]}, "ground_state": {"method": "r²SCAN", "program": "dft", "energy_above_hull_meV_per_atom": 19}, "notes_on_the_results": {"notes": ["By their coarse meshes of k-points, the list's energies can be several meV off.", "Spins are parallel out to 2.57 Å, and opposed in all of the Co–Co pairs at 3.26 Å and in all at 4.15 Å. The spins form alternating (001) layers, 3.3 Å apart.", "This is the lowest state found from ten collinear starts. The list's distances and energies, per Co, are from rougher runs with fewer k-points, on the structure relaxed from parallel spins. With the two compared states relaxed and with the full k-points, this state lies 8.6 meV per Co below parallel spins. The list leaves out the state without moments, which lies at +33."]}}